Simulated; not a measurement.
{"formula": "Pr2O2(CN2)", "space_group": "P-3m1", "property": "electronic permittivity and Born charges", "method": {"name": "HSE06 perturbation theory, with the ions held, on the structure from r²SCAN", "program": "our DFT code", "known_error": "In our tests of HSE06 on 19 crystals without moments, the electronic permittivity was typically 2% from the measured one, and at worst 35% too low, but no tested crystal had 4f in the core."}, "notes": ["The indices and the reflectance, at normal incidence, hold well below the gap and above the vibrations, and the polarisability is by Clausius and Mossotti's relation. A single permittivity is a mean over directions, and the single index and the reflectance follow from the mean electronic permittivity. The principal indices are listed lowest first, and the birefringence is their spread.", "Tensors have x along a and y in the plane of a and b, and a Born tensor is that of the atom at its site's listed position, with a row for each direction of the field.", "The structure's stability wasn't tested in HSE06.", "The remaining notes are on the crystal's structure and ground state.", "Pr is calculated as trivalent, with its 4f electrons held in the core, so their moment and levels are left out. Its PAW file is pslibrary's, regenerated with an added f projector that was set by agreement with VASP.", "Pr's filled 4f level can really lie above the anions' bands, and narrow the gap greatly.", "The gap in r²SCAN is usually too narrow, unless a real 4f level lies inside it."], "structure": {"cell": {"a": 3.949, "c": 8.386}, "sites": [["Pr", "2d", "1/3", "2/3", 0.3184], ["C", "1a", 0, 0, 0], ["O", "2d", "1/3", "2/3", 0.6037], ["N", "2c", 0, 0, 0.1465]], "relaxed_in": "r²SCAN", "starting_structure": "a calculated one from the Materials Project"}, "values": {"electronic_permittivity": 3.74, "refractive_index": 1.93, "principal_refractive_indices": [1.839, 1.839, 2.113], "birefringence": 0.274, "reflectance_below_the_gap": 0.101, "electronic_polarisability_Å3_per_formula_unit": 12.9, "electronic_permittivity_tensor": [[3.38, 0, 0], [0, 3.38, 0], [0, 0, 4.47]], "born_charges_e": [{"site": "Pr", "mean": 3.96, "tensor": [[3.93, 0, 0], [0, 3.93, 0], [0, 0, 4.03]]}, {"site": "C", "mean": 1.73, "tensor": [[-0.2, 0, 0], [0, -0.2, 0], [0, 0, 5.6]]}, {"site": "O", "mean": -2.63, "tensor": [[-2.6, 0, 0], [0, -2.6, 0], [0, 0, -2.7]]}, {"site": "N", "mean": -2.2, "tensor": [[-1.23, 0, 0], [0, -1.23, 0], [0, 0, -4.13]]}]}, "ground_state": {"method": "r²SCAN", "program": "our DFT code", "energy_above_hull_meV_per_atom": 0, "magnetic_order_without_4f_moments": "none"}, "run_times": {"this_property": ["Our DFT code, HSE06 single point (7 atoms, 36 k-points): 18 s on 16 vCPUs (Intel Xeon).", "Our DFT code, HSE06 DFPT permittivity and Born charges with their ground state (7 atoms, 36 k-points, 36-point k-mesh for the field's response in a reduced basis, 480-point k-mesh for the sum of the electric susceptibility, 3×3×3 k-mesh for the exact exchange in that response): 9.4 min on 32 vCPUs (Intel Xeon).", "Together these used 5.1 vCPU-hours."]}}